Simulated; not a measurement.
{"formula": "Ba3Al2Si2", "space_group": "Immm", "property": "electric field gradients and quadrupole couplings", "method": {"name": "r²SCAN", "program": "dft", "known_error": "In our tests on 74 crystals, 83 quadrupole couplings of various elements lay typically 10% from the measured ones, and within 25% four times in five, though small ones can be far off."}, "notes": ["The gradients are for atoms at rest. Vzz is the tensor's principal value of largest size. A coupling is the size of eQVzz/h, for the isotope's tabulated quadrupole moment Q (Stone, IAEA, INDC(NDS)-0833, 2021). A site's number counts its element's sites in the structure's order."], "caution": "Some of these results are doubtful; see the notes after them.", "structure": {"cell": {"a": 4.309, "b": 5.151, "c": 19.964}, "sites": [["Ba", "2a", 0, 0, 0], ["Ba", "4j", 0.5, 0, 0.1845], ["Al", "4i", 0, 0, 0.4348], ["Si", "4j", 0.5, 0, 0.3667]], "relaxed_in": "r²SCAN", "starting_structure": "a measured one from the Crystallography Open Database"}, "values": {"sites": {"Ba1": {"Vzz_1e21_V_per_m2": 5.48, "asymmetry": 0.4, "isotope": "137Ba", "quadrupole_coupling_size_MHz": 31.3, "highest_NQR_line_MHz": 16.1}, "Ba2": {"Vzz_1e21_V_per_m2": -2.18, "asymmetry": 0.85, "isotope": "137Ba", "quadrupole_coupling_size_MHz": 12.4, "highest_NQR_line_MHz": 6.92}, "Al": {"Vzz_1e21_V_per_m2": 1.11, "asymmetry": 0.84, "Vzz_axis": "along b", "isotope": "27Al", "quadrupole_coupling_size_MHz": 3.93, "highest_NQR_line_MHz": 1.07}, "Si": {"Vzz_1e21_V_per_m2": 0.64, "asymmetry": 0.27}}}, "ground_state": {"method": "r²SCAN", "program": "dft", "energy_above_hull_meV_per_atom": 0, "magnetic_order": "none"}, "notes_on_the_results": {"notes": ["By Löwdin's projections, Al's p orbital along the axis of Vzz holds 0.77 electrons, and the two across it 0.71 each on average. These counts move charge from anions to cations, so they compare only between sites with like neighbours, and to about 0.03 electron. So small an imbalance says little about the gradient.", "At Ba1, Ba2 and Si, a coarser mesh of k-points may change the gradient by up to a quarter, or by 0.04 × 10²¹ V/m² where it is small.", "Where the asymmetry is near 1, Vzz's sign and axis say little.", "The remaining notes are on the crystal's structure and ground state.", "Its volume ends 6% larger than in the measured structure from which it began, which is beyond the usual error."]}, "run_times": {"this_property": ["r²SCAN single point with electric field gradients, 2 runs (7 atoms): 16 s (1,125 k-points) and 17 s (2,160 k-points) on 16 vCPUs.", "r²SCAN single point (7 atoms, 480 k-points): 21 s on 4 vCPUs (Intel Xeon).", "Together these used 10 vCPU-minutes."]}}